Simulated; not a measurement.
{"formula": "HfSe2Cl12", "space_group": "Fdd2", "property": "relaxed structure and formation energy", "method": {"name": "r²SCAN+rVV10", "program": "dft", "known_error": "On crystals of molecules or chains in our tests, it missed measured formation enthalpies by 0.07 eV per atom and volumes by 3% on average. Its competing phases and elements may have used any of our builds. Put on one zero, their energies agreed within 0.13 meV per atom in nine of ten, but about one magnetic run in fifty ended in another state."}, "notes": ["A learned potential took the relaxation's first steps, and DFT finished it. No distortion of lower symmetry was looked for, except any that an order of spins or orbitals brings, so the crystal may be unstable against one.", "The values with spin–orbit coupling rest on a further run, with no atom moved. All the others leave it out.", "The hull is built from a list of measured and predicted phases of these elements, in the same method. Most of those were relaxed by a learned potential and then loosely by DFT, which in a few left the potential's cell as it was.", "In our tests the cohesive energies of 22 transition metals missed by 0.4 eV per atom on average, and a compound carries its elements' errors in proportion.", "The cohesive energy is relative to free atoms, and not to free molecules.", "A label such as Cl1 counts that element's sites, in the structure's order.", "The formation energy is relative to hcp Hf, trigonal Se and Cl₂ molecules.", "Our list of phases has no other structure of this formula, so none was compared.", "In a crystal of molecules, the gap in r²SCAN+rVV10 was typically 35 to 45% narrower than by G₀W₀ in our tests."], "values": {"formation_energy_eV_per_atom": -1.085, "energy_above_hull_meV_per_atom": 0, "cohesive_energy_eV_per_atom": 2.94, "band_gap_eV": 3.21, "gap_is_direct": false, "least_direct_gap_eV": 3.27, "density_g_per_cm3": 3.22, "volume_Å3_per_atom": 26.23, "magnetic_order": "none", "formation_energy_with_spin_orbit_eV_per_atom": -1.084, "band_gap_with_spin_orbit_eV": 3.15, "least_direct_gap_with_spin_orbit_eV": 3.21, "dimensions_of_bonding": 0, "is_polar": true, "nearest_neighbours_Å": {"Se–Cl": 2.18, "Hf–Cl": 2.45}, "neighbours": {"Hf": "6 Cl (4 at 2.45 and 2 at 2.46 Å) [HfCl₆ octahedron]", "Se": "6 Cl (3 at 2.18 to 2.19 and 3 at 2.78 to 2.84 Å) [SeCl₃ trigonal pyramid]", "Cl1, Cl2 and Cl4": "1 Se at 2.18 to 2.19 Å", "Cl3, Cl5 and Cl6": "1 Hf at 2.45 to 2.46 Å and 1 Se at 2.78 to 2.84 Å (Hf–Cl–Se 97 to 126°)"}, "lowest_mixture_of_other_formulas": [{"formula": "SeCl4", "space_group": "C2/c", "share_of_atoms": 0.667, "formation_energy_eV_per_atom": -0.523, "structure_is_from": "the Materials Project"}, {"formula": "HfCl4", "space_group": "P2/c", "share_of_atoms": 0.333, "formation_energy_eV_per_atom": -2.168, "structure_is_from": "the Materials Project"}], "energy_above_that_mixture_meV_per_atom": -14}, "measured": ["Measured at an unlisted temperature: a = 11.629 Å, b = 12.850 Å and c = 21.782 Å (Beck et al., Zeitschrift für anorganische und allgemeine Chemie, 1996; COD 2002779). The relaxed volume is 3.3% smaller. In the measured cell, the relaxed fractional coordinates put every atom within 0.09 Å of its measured place.", "Measured: volume 27.13 Å³/atom (diffraction)."], "structure": {"cell": {"a": 11.572, "b": 12.636, "c": 21.527}, "sites": [["Hf", "8a", 0, 0, 0], ["Se", "16b", 0.0089, 0.2198, 0.5821], ["Cl", "16b", 0.1141, 0.1644, 0.5045], ["Cl", "16b", 0.1184, 0.1595, 0.6569], ["Cl", "16b", 0.1211, 0.1595, 0.9996], ["Cl", "16b", 0.1189, 0.4065, 0.0799], ["Cl", "16b", 0.1204, 0.4188, 0.5814], ["Cl", "16b", 0.1242, 0.1697, 0.1718]], "relaxed_in": "r²SCAN+rVV10", "before_relaxation": {"source": "a measured one from the Crystallography Open Database", "space_group": "Fdd2", "cell": {"a": 11.629, "b": 12.85, "c": 21.782}, "sites": [["Hf", "8a", 0, 0, 0], ["Se", "16b", 0.0088, 0.2191, 0.5807], ["Cl", "16b", 0.1116, 0.1665, 0.5048], ["Cl", "16b", 0.1149, 0.1559, 0.6525], ["Cl", "16b", 0.1191, 0.1576, 0.9984], ["Cl", "16b", 0.1185, 0.4007, 0.077], ["Cl", "16b", 0.1202, 0.4217, 0.5799], ["Cl", "16b", 0.1247, 0.1724, 0.1727]]}}, "notes_on_the_results": {"notes": ["Through its 6 Cl, Hf shares edges with 2 Se, and corners with 2 Se. Through its 6 Cl, Se shares an edge with 1 Hf, and a corner with 1 Hf.", "The strongest bonds, judged by their lengths, form separate HfCl₆ and SeCl₃ groups, and the shortest contact between those is Se–Cl at 2.78 Å.", "No moments survive from a start with parallel spins.", "The band gap is indirect, from Γ to the zone-boundary point k = (0.5, 0.5, 0.5). The least direct gap lies at a point near k = (0.47, 0.47, 0.11). Here k is in the reciprocal axes of the conventional cell."]}, "run_times": {"relaxation_and_ground_state": ["r²SCAN+rVV10 single point (30 atoms, 16 k-points, spin-polarised): 33 s on 16 vCPUs (Intel Xeon).", "r²SCAN+rVV10 single point (30 atoms, 9 k-points): 39 s on 4 vCPUs (Intel Xeon).", "r²SCAN+rVV10 relaxation, 2 runs (30 atoms): 18 s (63 k-points, 2 steps) and 59 s (16 k-points, 8 steps) on 16 vCPUs (Intel Xeon).", "r²SCAN+rVV10 single point with band energies, 3 runs (30 atoms, 16 k-points): from 38 s (bands at 42 k-points) to 48 s (bands at 31 k-points) on 16 vCPUs (Intel Xeon), summing to 2.1 min.", "r²SCAN+rVV10+SOC single point with band energies (30 atoms, 9 k-points, bands at 13 k-points): 60 s on 16 vCPUs (Intel Xeon).", "Together these used 82 vCPU-minutes."]}}